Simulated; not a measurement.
{"formula": "Mg4Cu5Zn", "space_group": "P4/mmm", "property": "relaxed structure and formation energy", "method": {"name": "r²SCAN", "program": "dft", "known_error": "On alloys and other crystals with few anions or none in our tests, it missed measured formation enthalpies by 0.05 eV per atom and volumes by 1.5% on average. Its competing phases and elements may have used any of our builds. Put on one zero, their energies agreed within 0.13 meV per atom in nine of ten, but about one magnetic run in fifty ended in another state."}, "notes": ["The hull is built from a list of measured and predicted phases of these elements, in the same method. Most of those were relaxed by a learned potential and then loosely by DFT, which in a few left the potential's cell as it was.", "In our tests the cohesive energies of 22 transition metals missed by 0.4 eV per atom on average, and a compound carries its elements' errors in proportion.", "The states at the Fermi level are averaged over about 0.1 eV.", "A label such as Mg1 counts that element's sites, in the structure's order.", "The formation energy is relative to hcp Mg, fcc Cu and hcp Zn.", "Our list of phases has no other structure of this formula, so none was compared."], "values": {"formation_energy_eV_per_atom": -0.071, "energy_above_hull_meV_per_atom": 77, "cohesive_energy_eV_per_atom": 2.85, "band_gap_eV": 0.0, "states_at_fermi_level_per_eV_per_atom": 0.27, "unenhanced_sommerfeld_coefficient_mJ_per_K2_per_mol_of_atoms": 0.64, "density_g_per_cm3": 5.46, "volume_Å3_per_atom": 14.6, "magnetic_order": "none", "dimensions_of_bonding": 3, "is_polar": false, "nearest_neighbours_Å": {"Cu–Zn": 2.54, "Mg–Cu": 2.69}, "neighbours": {"Mg1": "8 Cu (4 at 2.69 and 4 at 2.70 Å) and 4 Mg at 3.06 Å", "Mg2": "8 Cu (4 at 2.69 and 4 at 2.72 Å), 1 Zn at 2.97 Å and 4 Mg at 3.06 Å", "Cu1": "8 Mg at 2.69 Å and 4 Cu at 3.06 Å", "Cu2": "8 Mg (4 at 2.69 and 4 at 2.70 Å) and 4 Cu at 3.06 Å", "Cu3": "4 Zn at 2.54 Å, 5 Cu (1 at 2.64 and 4 at 3.06 Å) and 4 Mg at 2.72 Å", "Zn": "8 Cu at 2.54 Å and 2 Mg at 2.97 Å"}, "shortest_distances_of_other_pairs_Å": {"Zn–Zn": 3.06}, "lowest_mixture_of_other_formulas": [{"formula": "Mg2Cu3Zn", "space_group": "P6_3/mmc", "share_of_atoms": 0.6, "formation_energy_eV_per_atom": -0.173, "structure_is_from": "Alexandria"}, {"formula": "MgCu2", "space_group": "Fd-3m", "share_of_atoms": 0.2, "formation_energy_eV_per_atom": -0.126, "structure_is_from": "the Materials Project"}, {"formula": "Mg2Cu", "space_group": "Fddd", "share_of_atoms": 0.2, "formation_energy_eV_per_atom": -0.095, "structure_is_from": "the Materials Project"}], "energy_above_that_mixture_meV_per_atom": 77}, "structure": {"cell": {"a": 3.061, "c": 15.583}, "sites": [["Mg", "2g", 0, 0, 0.1029], ["Mg", "2g", 0, 0, 0.3091], ["Cu", "1c", 0.5, 0.5, 0], ["Cu", "2h", 0.5, 0.5, 0.2061], ["Cu", "2h", 0.5, 0.5, 0.4153], ["Zn", "1b", 0, 0, 0.5]], "relaxed_in": "r²SCAN", "before_relaxation": {"source": "a guess, made by putting other elements into a known structure and scaling its cell", "space_group": "P4/mmm", "cell": {"a": 3.073, "c": 15.185}, "sites": [["Mg", "2g", 0, 0, 0.0992], ["Mg", "2g", 0, 0, 0.2975], ["Cu", "1c", 0.5, 0.5, 0], ["Cu", "2h", 0.5, 0.5, 0.1989], ["Cu", "2h", 0.5, 0.5, 0.3952], ["Zn", "1b", 0, 0, 0.5]]}}, "notes_on_the_results": {"notes": ["DFT reaches this structure both by itself and after a learned potential has taken the relaxation's first steps. No distortion of lower symmetry was looked for, except any that an order of spins or orbitals brings, so the crystal may be unstable against one.", "No lower state came from starting with parallel spins."]}, "run_times": {"relaxation_and_ground_state": ["The learned potential PET-MAD, first guess at the structure, which DFT may not use (10 atoms): 14 s on 4 vCPUs (AMD EPYC).", "r²SCAN single point, 6 runs (10 atoms): from 9 s (256 k-points, light settings) to 15 s (576 k-points) on 4 vCPUs (AMD EPYC), summing to 77 s.", "r²SCAN relaxation (10 atoms, 288 k-points, 5 steps): 8 s on 16 vCPUs (AMD EPYC).", "r²SCAN relaxation (10 atoms, 98 k-points, 6 steps): 12 s on 4 vCPUs (AMD EPYC).", "r²SCAN single point with band energies (10 atoms, 324 k-points, bands at 162 k-points): 9 s on 16 vCPUs (AMD EPYC).", "Together these used 11 vCPU-minutes."]}}